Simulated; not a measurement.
{"formula": "Li2Al2Si4O11(OH)2·H2O", "space_group": "P1", "property": "band gap under pressure", "method": {"name": "r²SCAN, from cells of slightly less and more volume with the shape and atoms relaxed, at 0 K", "program": "dft", "known_error": "In our tests of r²SCAN on nine mostly stiff crystals without moments, the gap's dE/d ln V was on average 1.0 eV from the measured one and its dE/dP 7 meV per GPa, though a soft crystal's error per GPa can be many times that."}, "notes": ["The remaining notes are on the crystal's structure and ground state.", "The gap in r²SCAN is typically 20 to 30% too narrow, by our tests."], "caution": "The crystal's structure or ground state is in some doubt; see the notes after the results.", "values": {"gap_slope_with_pressure_meV_per_GPa": 105, "gap_slope_with_log_volume_eV": -5.12, "least_direct_gap_slope_with_log_volume_eV": -5.12, "hydrostatic_bulk_modulus_GPa": 48.6}, "structure": {"cell": {"a": 4.95, "b": 7.528, "c": 8.412, "alpha": 68.09, "beta": 87.69, "gamma": 88.19}, "sites": [["Li", "1a", 0, 0, 0], ["Li", "1a", 0.4866, 0.2975, 0.4026], ["Al", "1a", 0.4751, 0.2279, 0.0877], ["Al", "1a", 0.9841, 0.2756, 0.5978], ["H", "1a", 0.424, 0.6695, 0.2647], ["H", "1a", 0.5353, 0.5509, 0.1611], ["H", "1a", 0.8354, 0.5676, 0.4058], ["H", "1a", 0.9736, 0.6668, 1.0294], ["Si", "1a", 0.3435, 0.6703, 0.8506], ["Si", "1a", 0.4865, 0.0888, 0.7949], ["Si", "1a", 0.8544, 0.6856, 0.6176], ["Si", "1a", 0.9752, 0.1019, 0.328], ["O", "1a", 0.1178, 0.2273, 0.4229], ["O", "1a", 0.128, 0.7487, 0.9969], ["O", "1a", 0.1698, 0.1017, 0.1686], ["O", "1a", 0.1743, 0.169, 0.778], ["O", "1a", 0.0659, 0.6293, 0.7659], ["O", "1a", 0.4508, 0.4759, 0.0049], ["O", "1a", 0.5154, 0.8693, 0.8142], ["O", "1a", 0.5615, 0.5739, 0.2693], ["O", "1a", 0.6231, 0.1145, 0.9569], ["O", "1a", 0.6483, 0.2143, 0.6196], ["O", "1a", 0.6821, 0.1917, 0.2615], ["O", "1a", 0.5493, 0.6373, 0.681], ["O", "1a", 0.9206, 0.8885, 0.4676], ["O", "1a", 0.9456, 0.5361, 0.5088]], "relaxed_in": "r²SCAN", "starting_structure": "a calculated one from the Materials Project"}, "ground_state": {"method": "r²SCAN", "program": "dft", "energy_above_hull_meV_per_atom": 84, "band_gap_eV": 4.93, "magnetic_order": "none"}, "notes_on_the_results": {"notes": ["With 2% less and more volume (steps of 0.02 in ln V), and the shape and atoms relaxed, the pressure changes by +0.96 and −0.99 GPa, which is a bulk modulus of 48.6 GPa. Each 1% of volume changes a by 0.33%, b by 0.34% and c by 0.34%, and the angles too.", "The r²SCAN gap changes by +103 meV when squeezed and by −102 meV when stretched, so dE/d ln V is −5.12 eV and dE/dP is 105.3 meV per GPa.", "The gap stays direct, so the least direct gap has nearly the same slope.", "The remaining notes are on the crystal's structure and ground state.", "The crystal's relaxation moved far from the starting structure.", "Another structure of this formula, a measured one (COD 9005576) in space group P1 too but with its atoms arranged differently, lies 82 meV per atom below the crystal."]}, "run_times": {"this_property": ["r²SCAN relaxation in a fixed cell, 11 runs (26 atoms, 144 k-points): from 30 s (2 steps) to 87 s (9 steps) on 16 vCPUs (AMD EPYC), summing to 12 min.", "r²SCAN single point with band energies, 3 runs (26 atoms, 36 k-points, bands at 82 k-points): 16 to 18 s each on 16 vCPUs (AMD EPYC), summing to 51 s.", "Together these used 3.4 vCPU-hours."]}}